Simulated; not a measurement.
{"formula": "MnGe", "space_group": "P6_3/mmc", "property": "magnetic ground state among collinear orders", "method": {"name": "r²SCAN", "program": "dft", "known_error": "On metals of V to Ni other than oxides and halides in our tests, it told rightly whether a magnet has a net moment or is an antiferromagnet in 82 of 96, made strong magnets' net moments 14% too large on average, and gave moments to 13 of 22 that have no magnetic order. Its competing phases and elements may have used any of our builds. Put on one zero, their energies agreed within 0.13 meV per atom in nine of ten, but about one magnetic run in fifty ended in another state."}, "notes": ["The moments are spins alone, and a site's is that within a sphere whose radius is about 0.4 of its atom's shortest bond.", "The polarisation is averaged over about 0.1 eV.", "Moments that are too large can reverse the polarisation's sign, as they do in iron.", "In our tests r²SCAN made most magnetic metals' net moments too large, a few by over half. A weak moment can be several times too large, and even a large one may not be real.", "r²SCAN's large moments on Mn made several metals' volumes over 5% too large in our tests."], "caution": "Some of these results are doubtful; see the notes after them.", "structure": {"cell": {"a": 3.587, "c": 5.846}, "sites": [["Mn", "2a", 0, 0, 0], ["Ge", "2c", "1/3", "2/3", 0.25]], "relaxed_in": "r²SCAN", "starting_structure": "a guess, made by putting other elements into another crystal's structure, and relaxing or resizing it with learned potentials"}, "values": {"magnetic_order": "ferromagnetic", "kind_of_order_is_decided_in_this_method": true, "net_moment_μB_per_formula_unit": 3.07, "magnetisation_T": 1.1, "site_moments_μB": {"Mn": 3.32, "Ge": -0.23}, "spin_polarisation_at_fermi_level_percent": 25, "list_of_orders": [{"order": "parallel spins", "energy_meV_per_magnetic_atom": 0}, {"order": "spins opposed in none of the Mn–Mn pairs at 2.92 Å, 1/3 at 3.59 Å and 2/3 at 6.21 Å", "energy_meV_per_magnetic_atom": 58}, {"order": "spins opposed in none of the Mn–Mn pairs at 2.92 Å, 2/3 at 3.59 Å and 2/3 at 6.21 Å", "energy_meV_per_magnetic_atom": 115}, {"order": "spins opposed in none of the Mn–Mn pairs at 2.92 Å, 2/3 at 3.59 Å and 1/3 at 6.21 Å", "energy_meV_per_magnetic_atom": 117}, {"order": "spins opposed in all of the Mn–Mn pairs at 2.92 Å, 2/3 at 3.59 Å and 1/3 at 6.21 Å", "energy_meV_per_magnetic_atom": 149}]}, "measured": ["Measured on MnGe (B20 cubic, P213): ordered moment 1.83 μB (for Mn, 10 K, neutron powder diffraction).", "Measured on MnGe (B20, P213): saturation moment per atom 0.95 μB (in a saturating field, 5 K, approximate; field-induced technical saturation above about 13 T, helimagnet, magnetization curves).", "Measured on MnGe (cubic B20 (FeSi type), P213): saturation moment per atom 1 μB (ceramic, high-field magnetisation)."], "ground_state": {"method": "r²SCAN", "program": "dft", "energy_above_hull_meV_per_atom": 30}, "notes_on_the_results": {"notes": ["By their coarse meshes of k-points, the list's energies can be several meV off.", "The crystal's relaxation began in space group Cmcm with 4 atoms in the primitive cell, and ended within 0.03 Å of the higher symmetry of space group P6_3/mmc.", "This is the lowest state found from nine collinear starts. The list's distances and energies, per Mn, are from rougher runs with fewer k-points, on the structure relaxed from parallel spins. With the two compared states relaxed and with the full k-points, the best other state of this shape (spins opposed in all of the pairs at 2.92 Å, none at 3.59 Å and none at 6.21 Å) lies 105 meV per Mn higher. One opposed order ends in a cell of another shape, which differs from this one by a strain of up to 9%, and lies 69 meV per Mn above this state. That isn't a coupling of the spins. An order that turns over less often, as with two layers up and two down, or unevenly, as with one spin in four, lies closer to parallel spins, at +54 meV per Mn with the full k-points, but isn't counted as the best other state. The list leaves out further states, from +136 up.", "The best other state, which lay at +160 meV per Mn in the rougher runs, has relaxed into a structure that differs from the ground state's by a strain of up to 8.2%. A start with parallel spins that is relaxed from there reaches no clearly lower form."]}}